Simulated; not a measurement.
{"formula": "LaGaPoO6", "space_group": "P-31c", "property": "electric field gradients and quadrupole couplings", "method": {"name": "r²SCAN", "program": "dft", "known_error": "In our tests on 74 crystals, 83 quadrupole couplings of various elements lay typically 10% from the measured ones, and within 25% four times in five, though small ones can be far off."}, "notes": ["The gradients are for atoms at rest. Vzz is the tensor's principal value of largest size. A coupling is the size of eQVzz/h, for the isotope's tabulated quadrupole moment Q (Stone, IAEA, INDC(NDS)-0833, 2021).", "Spin–orbit coupling is left out, which can move the gradients at and beside Po. In our tests it moved some heavy elements' by next to nothing, and Bi's in Bi₂Se₃ by over half.", "We haven't compared a gradient at Po with measurement, so the known error doesn't cover it.", "The remaining notes are on the crystal's structure and ground state.", "Nearly all the compounds of Po from which the hull is built are copies of like elements' compounds, so a missing competing phase is likelier than usual."], "caution": "The crystal's structure or ground state is in some doubt; see the notes after the results.", "structure": {"cell": {"a": 5.277, "c": 10.53}, "sites": [["La", "2b", 0, 0, 0], ["Ga", "2c", "1/3", "2/3", 0.25], ["Po", "2d", "2/3", "1/3", 0.25], ["O", "12i", 0.0072, 0.3729, 0.1429]], "relaxed_in": "r²SCAN", "starting_structure": "a guess, made by putting other elements into another crystal's structure, with its cell estimated from like compounds, by learned potentials and a fit to DFT's volumes"}, "values": {"sites": {"La": {"Vzz_1e21_V_per_m2": -8.99, "asymmetry": 0.0, "isotope": "139La", "quadrupole_coupling_size_MHz": 44.8, "highest_NQR_line_MHz": 9.6}, "Ga": {"Vzz_1e21_V_per_m2": 0.9, "asymmetry": 0.0, "Vzz_axis": "along c", "isotope": "69Ga", "quadrupole_coupling_size_MHz": 3.72, "highest_NQR_line_MHz": 1.86}, "Po": {"Vzz_1e21_V_per_m2": 6.64, "asymmetry": 0.0}, "O": {"Vzz_1e21_V_per_m2": 10.4, "asymmetry": 0.62, "isotope": "17O", "quadrupole_coupling_size_MHz": 6.47, "highest_NQR_line_MHz": 1.82}}}, "ground_state": {"method": "r²SCAN", "program": "dft", "energy_above_hull_meV_per_atom": 32, "magnetic_order": "none"}, "notes_on_the_results": {"notes": ["By Löwdin's projections, Ga's p orbital along the axis of Vzz holds 0.44 electrons, and the two across it 0.45 each on average. These counts move charge from anions to cations, so they compare only between sites with like neighbours, and to about 0.03 electron. In our tests an imbalance of under 0.2 electron followed the gradient poorly.", "The remaining notes are on the crystal's structure and ground state.", "Spin–orbit coupling narrows the gap in r²SCAN little, if at all. In our tests on such compounds of Pb, Bi or Po, that gap was typically 20 to 30% narrower than HSE06's, which may itself be too wide."]}, "run_times": {"this_property": ["r²SCAN single point with electric field gradients (18 atoms, 196 k-points): 29 s on 4 vCPUs (Intel Xeon).", "r²SCAN single point (18 atoms, 196 k-points): 31 s on 4 vCPUs (Intel Xeon).", "Together these used 4.0 vCPU-minutes."]}}